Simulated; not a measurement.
{"formula": "Ag2InGaS4", "space_group": "I-4", "property": "surface energy and band edges", "of": {"face": "(1 0 1)", "terminations": ["Ag, with S at 0.53 Å beneath it as cut", "S, with Ga at 0.54 Å beneath it as cut"]}, "method": {"name": "r²SCAN on a slab, with HSE06 for the band edges that are marked so", "program": "dft", "known_error": "In our tests on ten faces, ionisation energies were on average 0.4 eV off in HSE06 and 0.8 in r²SCAN, and up to 1.1 and 1.7 too low (MgO), and seven faces' affinities 0.3 and 0.4 eV off on average, and up to 0.9 and 1.2; the surface energy is untested."}, "notes": ["The cut breaks 8.4 Ag–S (2.55 to 2.57 Å) and 2.8 Ga–S (2.29 Å) bonds per nm², for the two new faces together.", "The slab's two sides differ, so its energy and stress are their means, and any pair of numbers is in the order of the terminations.", "The slab is bare and stoichiometric. A learned potential (PET-OMat) chose its cut and starting positions, from which r²SCAN relaxed it, with its middle held. A reconstruction may have been missed.", "The remaining notes are on the crystal's structure and ground state.", "r²SCAN puts Cu's and Ag's filled d levels too high, so such a compound's gap is typically 0.6 to 1.1 eV too narrow, and can close."], "caution": "Some of these results are doubtful; see the notes after them.", "structure": {"cell": {"a": 5.823, "c": 10.873}, "sites": [["Ag", "2a", 0, 0, 0], ["Ag", "2c", 0, 0.5, 0.25], ["In", "2b", 0, 0, 0.5], ["Ga", "2d", 0, 0.5, 0.75], ["S", "8g", 0.2244, 0.2653, 0.6316]], "relaxed_in": "r²SCAN", "starting_structure": "a calculated one from the Materials Project", "slab": {"atoms": 32, "thickness_A": 20.5, "surface_cell": {"a": 5.82, "b": 6.82, "gamma": 115.3}}}, "values": {"mean_surface_energy_J_per_m2": 0.43, "ionisation_energy_eV": [5.85, 6.09], "electron_affinity_eV": [4.68, 4.92], "ionisation_energy_hse06_eV": [6.28, 6.55], "electron_affinity_hse06_eV": [4.45, 4.72], "mean_tensile_surface_stress_averaged_over_directions_N_per_m": 0.0, "outer_atoms_move_out_from_slab_middle_A": [{"Ag": -0.85}, {"S": -0.12}]}, "ground_state": {"method": "r²SCAN", "program": "dft", "energy_above_hull_meV_per_atom": 0, "magnetic_order": "none"}, "notes_on_the_results": {"notes": ["Relaxing moves Ag atoms by up to 1.0 Å, so the values are of a face that has rearranged, and may no longer end as it was cut.", "Another cut of this face gives 0.45 J/m², as the mean of its two sides."]}, "run_times": {"this_property": ["The learned potential PET-OMat, first guess at the structure, which DFT may not use (8 atoms): 8 s on 4 vCPUs (Intel Xeon).", "The learned potential PET-OMat, screening and relaxations of candidate slabs, 3 runs (at most 128 atoms): from 1.7 min (1 face) to 3.8 min (14 faces) on 16 vCPUs, summing to 7.3 min.", "r²SCAN single point, 13 runs: from 14 s (48 atoms, 3 k-points, cell with vacuum) to 15 min (144 atoms, 20 k-points, cell with vacuum) on 16 vCPUs, summing to 24 min.", "r²SCAN single point, 10 runs: from 7 s (8 atoms, 54 k-points) to 57 s (24 atoms, 12 k-points, cell with vacuum) on 4 vCPUs, summing to 4.0 min.", "r²SCAN relaxation in a fixed cell, 2 runs (24 atoms, 9 k-points, cell with vacuum, 4 steps): 22 to 33 s each on 4 vCPUs (AMD EPYC 9R45).", "r²SCAN relaxation in a fixed cell, 6 runs (cell with vacuum): from 23 s (24 atoms, 9 k-points, 6 steps) to 76 s (72 atoms, 6 k-points, 6 steps) on 16 vCPUs (AMD EPYC), summing to 3.8 min.", "r²SCAN single point with band energies, 4 runs (cell with vacuum): from 39 s (32 atoms, 12 k-points, bands at 29 k-points) to 2.9 min (72 atoms, 8 k-points, bands at 22 k-points) on 16 vCPUs (AMD EPYC), summing to 5.5 min.", "r²SCAN single point with band energies, 2 runs (8 atoms, bands at 1 k-point): 6 s (4×4×4 k-mesh) and 7 s (75 k-points) on 4 vCPUs (AMD EPYC).", "HSE06 single point (8 atoms, 75 k-points): 20 s on 16 vCPUs (Intel Xeon).", "HSE06 single point, 4 runs (cell with vacuum): from 2.3 min (24 atoms, 4 k-points) to 9.6 min (48 atoms, 3 k-points) on 16 vCPUs (AMD EPYC), summing to 20 min.", "Together these used 17 vCPU-hours.", "These runs were for 5 cuts of its faces together."]}}